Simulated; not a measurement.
{"material": "amorphous Zn₅₅Sn₄₅ oxide", "nominal_atomic_percent": {"O": 59.18, "Sn": 18.37, "Zn": 22.45}, "how_its_cells_were_made": "The learned potential PET-MAD-S 1.6 cooled 6 melts of about 98 atoms (starting temperature 2800 to 3500 K) at 62 to 77 K/ps, with its pressure corrected to DFT's, to 45% of their starting temperature, and then to 300 K in a few ps. VASP, in r²SCAN+rVV10 without spin, then relaxed each glass's atoms and volume at 0 K. Springs kept the hot anions from pairing. So fast a quench leaves more disorder than a real glass has, and the composition may really crystallise or unmix.", "cell": "Number 4 of 6. One cell's values scatter about the glass's.", "atoms_in_the_cell": {"O": 58, "Sn": 18, "Zn": 22}, "structure": {"method": "A learned potential's quench, last relaxed in r²SCAN+rVV10 by our DFT code.", "cubic_cell_side_angstrom": 10.686, "positions_angstrom": {"O": [[8.7, 7.35, 8.03], [2.84, 5.82, 8.56], [9.1, 1.71, 0.86], [3.46, 1.07, 3.75], [5.02, 3.69, 8.01], [10.0, 7.35, 0.22], [2.12, 3.69, 3.62], [1.37, 7.14, 5.7], [8.19, 2.11, 5.96], [8.97, 6.89, 5.38], [1.29, 6.75, 2.87], [4.52, 7.46, 1.28], [0.05, 2.39, 6.4], [7.21, 7.74, 10.54], [0.74, 8.05, 8.12], [0.81, 10.45, 6.13], [4.36, 8.43, 9.49], [6.35, 10.21, 9.72], [8.4, 9.9, 5.29], [10.1, 4.88, 1.96], [6.97, 9.4, 1.89], [0.17, 5.06, 10.07], [3.69, 0.58, 9.32], [8.11, 4.77, 10.55], [0.03, 4.87, 4.69], [2.92, 1.66, 6.32], [4.6, 10.51, 1.38], [5.24, 5.47, 10.06], [6.93, 1.45, 3.09], [8.8, 0.06, 7.68], [6.41, 8.87, 7.3], [5.81, 4.98, 2.04], [2.92, 4.49, 5.94], [10.31, 1.38, 3.87], [6.23, 7.46, 4.21], [3.59, 9.59, 6.56], [2.07, 2.67, 8.75], [10.55, 5.07, 7.44], [5.9, 5.54, 6.0], [8.35, 7.22, 2.65], [1.4, 0.1, 1.21], [4.07, 7.23, 6.7], [3.2, 9.07, 3.82], [7.83, 4.7, 7.78], [3.53, 2.42, 0.76], [2.65, 5.28, 0.87], [1.93, 7.73, 0.15], [3.83, 6.32, 4.0], [7.71, 4.63, 4.08], [5.88, 9.94, 4.6], [0.82, 2.73, 0.76], [6.22, 2.66, 10.64], [5.26, 3.44, 4.38], [0.82, 0.25, 9.22], [9.53, 2.71, 9.07], [9.44, 9.62, 2.61], [9.19, 9.69, 10.11], [5.54, 0.9, 7.33]], "Sn": [[9.73, 3.57, 0.28], [7.63, 8.95, 3.75], [5.56, 8.96, 0.48], [8.72, 8.58, 1.07], [4.84, 9.93, 8.18], [3.59, 6.65, 10.26], [3.49, 2.78, 4.84], [9.27, 5.75, 3.63], [7.9, 9.18, 8.62], [9.76, 0.62, 5.69], [2.0, 1.42, 10.39], [1.94, 5.66, 4.51], [10.4, 6.97, 6.81], [4.29, 5.31, 7.2], [9.25, 3.46, 7.24], [5.75, 5.42, 3.96], [4.64, 8.37, 5.13], [0.79, 6.21, 0.97]], "Zn": [[2.38, 8.09, 7.18], [6.6, 3.98, 9.16], [7.19, 2.76, 4.43], [5.3, 0.51, 3.18], [9.13, 6.08, 9.49], [6.9, 0.21, 6.22], [0.3, 3.02, 4.36], [1.4, 4.46, 8.63], [7.29, 1.96, 1.36], [2.27, 3.56, 1.71], [2.84, 10.45, 2.35], [5.01, 1.19, 10.66], [10.32, 0.63, 2.08], [7.49, 6.32, 6.65], [3.09, 7.56, 2.54], [0.7, 9.0, 9.83], [9.57, 0.82, 9.41], [4.81, 3.96, 0.69], [6.73, 5.97, 0.67], [4.02, 2.1, 7.93], [1.32, 1.24, 7.49], [2.5, 10.61, 5.21]]}}, "density": {"method": "The volume that VASP's r²SCAN+rVV10 gave after the learned potential's quench.", "known_error": "It was 4% from the measured density (root mean square) in 45 oxide glasses and dense films.", "g_per_cm3": 6.13}, "thermal_conductivity": {"method": "Calculated by the harmonic theory of Allen and Feldman, in r²SCAN+rVV10 without spin, by our plane-wave PAW DFT code. That relaxed the cell's atoms again at its volume, to 0.003 eV/Å, and found its force constants by perturbation theory, at 500 eV and Γ. They were interpolated to 4×4×4 wavevectors, with the long-ranged forces of the Born charges. A mode's diffusivity sums its couplings to the others by the heat flux, and we gave that sum's delta function a Gaussian's standard deviation of 1 meV, which is four spacings of the lower half of the modes. The modes have Bose–Einstein statistics, and the structure is frozen at every temperature. Anharmonicity, the long free paths of sound waves, any electrons' heat and a film's interfaces are left out.", "known_error": "It usually reads low, and it failed its check on films. For about 55 bulk oxide glasses at room temperature, it gave a median 0.8 of the measured value, and 0.65 to 1.1 for eight in ten. About a quarter of those were measured as diffusivities, which we multiplied by our own heat capacities. For 19 oxide and nitride films the median was 0.8 too, but that range was 0.5 to 1.6, and it predicted the changes between one laboratory's films no better than assuming none. In–Zn and In–Ga–Zn oxides read 0.45 to 0.75, and no oxide of Hf or Zr could be checked. Other temperatures are nearly unchecked, and the cold values can be much lower still, as Si₃N₄'s was at 100 K.", "at_300_k_w_per_m_k": 0.781, "along_x_y_and_z_at_300_k_w_per_m_k": [0.794, 0.773, 0.777], "by_temperature_w_per_m_k": {"100 K": 0.443, "150 K": 0.58, "200 K": 0.673, "250 K": 0.737, "300 K": 0.781, "400 K": 0.835, "500 K": 0.864, "600 K": 0.881}}, "dielectric_response": {"method": "Perturbation theory in r²SCAN+rVV10 by our DFT code, on a shifted 2×2×2 mesh, with the ions' part from the harmonic modes at Γ. One soft mode can dominate that part in a cell.", "known_error": "These weren't themselves checked against measurements. In 356 oxide cells both constants were a median 2% above those of a method in VASP, whose static constant erred by about 25% against measured oxides. That one was 1.6 to 1.8 times too high for five of nine films with much La or Zr, and only 0.4 to 0.6 of the four highest measured constants, those of Nb₂O₅, SrTa₂O₆, LaLuO₃ and a bismuth borate.", "electronic_dielectric_constant": 4.22, "static_dielectric_constant": 18.7, "mean_born_charges_e": {"O": -2.06, "Sn": 3.98, "Zn": 2.18}}, "run_times": ["r²SCAN+rVV10 relaxation, perturbation theory with a field and Allen–Feldman sums in our DFT code (98 atoms): 663 s on 16 vCPUs (AMD EPYC)."]}